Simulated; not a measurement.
{"formula": "MgMnCrS4", "space_group": "C2/c", "property": "band gap", "method": {"name": "HSE06, without phonons or spin–orbit coupling", "program": "dft", "known_error": "In our tests on 44 magnetic insulators of 3d metals, HSE06 missed the measured gap, mostly an edge of absorption, by 0.7 eV on average, and was usually too wide."}, "notes": ["HSE06's band edges were sought on its k-mesh, at points where the ground state's bands lie at or near their edges, and where its own levels pointed to a narrower gap. So a place that symmetry doesn't fix is usually taken from those bands, and is only rough.", "HSE06 can open a false gap in a magnetic chalcogenide, pnictide or intermetallic compound of V, Cr, Fe, Co or Ni that is really a metal, or make a real gap far too wide: in one of our tests three times the measured one.", "Coordinates of k are in the reciprocal axes of the conventional cell.", "The remaining notes are on the crystal's structure and ground state.", "r²SCAN can choose the wrong magnetic order, or give one to a crystal that really has none."], "caution": "The crystal's structure or ground state is in some doubt; see the notes after the results.", "values": {"band_gap_eV": 0.8, "gap_type": "indirect", "valence_top_at": "near k = (0.46, 0.02, −0.22)", "conduction_bottom_at": "near k = (0.97, 0, −0.33)", "least_direct_gap_eV": 0.92, "least_direct_gap_at": "near k = (0.97, 0, −0.33)"}, "structure": {"cell": {"a": 9.916, "b": 10.181, "c": 7.207, "beta": 132.79}, "sites": [["Mg", "4e", 0, 0.378, 0.25], ["Mn", "4c", 0.25, 0.25, 0], ["Cr", "4a", 0, 0, 0], ["S", "8f", 0.0087, 0.2366, 0.99], ["S", "8f", 0.224, 0.0123, 0.9604]], "relaxed_in": "r²SCAN", "starting_structure": "a calculated one from the Materials Project"}, "ground_state": {"method": "r²SCAN", "program": "dft", "energy_above_hull_meV_per_atom": 46, "band_gap_eV": 0.11, "magnetic_order": "antiferromagnetic"}, "notes_on_the_results": {"notes": ["The remaining notes are on the crystal's structure and ground state.", "The crystal's relaxation began in space group Imma with 14 atoms in the primitive cell, and didn't keep that symmetry.", "Against the structure on which the magnetic orders were first compared, the lowest one's relaxation strains the crystal by up to 4.0% and shifts atoms by up to 0.11 Å.", "Calculated moments can open a gap as narrow as this crystal's in one that is really a metal, as r²SCAN's do in TaSe₂, though a real gap may also be wider."]}, "run_times": {"this_property": ["HSE06 single point with band energies, 4 runs (14 atoms, 3×3×3 k-mesh, spin-polarised): from 41 s (bands at 5 k-points) to 73 s (bands at 15 k-points) on 16 vCPUs (AMD EPYC), summing to 4.0 min.", "PBEsol+U single point, 6 runs (14 atoms, 2×2×2 k-mesh, spin-polarised): 8 to 17 s each on 4 vCPUs (AMD EPYC), summing to 75 s.", "PBEsol+U search for the lowest filling of the orbitals (14 atoms, 2×2×2 k-mesh, spin-polarised, light settings): 27 s on 4 vCPUs (AMD EPYC).", "HSE06 single point with band energies (14 atoms, 3×3×3 k-mesh, bands at 7 k-points, spin-polarised): 7.0 min on 16 vCPUs (AMD EPYC).", "Together these used 3.1 vCPU-hours."]}}